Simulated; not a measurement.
{"formula": "Na3Fe(CO3)(PO4)", "space_group": "P2_1/m", "property": "electronic permittivity and Born charges", "method": {"name": "HSE06 perturbation theory, with the ions held, on the structure from r²SCAN+U (U = 2.5 eV on Fe), in its magnetic order and averaged over that order's domains", "program": "dft", "known_error": "In our tests of HSE06 on 15 magnetic insulators, beside four in which it gave no value or didn't finish, the electronic permittivity was typically 6% from the measured one, and no crystal's mean error was much over 10%, except in two compounds of Eu, whose values were 20 and 51% too high."}, "notes": ["The indices and the reflectance, at normal incidence, hold well below the gap and above the vibrations, and the polarisability is by Clausius and Mossotti's relation. A single permittivity is a mean over directions, and the single index and the reflectance follow from the mean electronic permittivity. The principal indices are listed lowest first, and the birefringence is their spread.", "Tensors have x along a and y in the plane of a and b, and a Born tensor is that of the atom at its site's listed position, with a row for each direction of the field. An element's sites are numbered in the structure's order.", "The structure's stability wasn't tested in HSE06.", "The remaining notes are on the crystal's structure and ground state.", "In our tests on oxides, the gap in r²SCAN with a U missed measured ones by 0.5 eV on average, and was about as often too wide as too narrow.", "r²SCAN+U can choose the wrong magnetic order, or give one to a crystal that really has none."], "structure": {"cell": {"a": 5.137, "b": 6.559, "c": 8.983, "beta": 89.43}, "sites": [["Na", "2e", 0.2337, 0.25, 0.4179], ["Na", "4f", 0.2499, 0.5007, 0.7626], ["Fe", "2e", 0.7803, 0.25, 0.853], ["C", "2e", 0.7266, 0.25, 0.5585], ["P", "2e", 0.3001, 0.25, 0.0874], ["O", "2e", 0.1659, 0.25, 0.9361], ["O", "2e", 0.5172, 0.25, 0.6388], ["O", "2e", 0.5987, 0.25, 0.0644], ["O", "2e", 0.7144, 0.25, 0.4159], ["O", "2e", 0.9499, 0.25, 0.6234], ["O", "4f", 0.222, 0.0621, 0.1825]], "relaxed_in": "r²SCAN+U (U = 2.5 eV on Fe)", "starting_structure": "a measured one from the Crystallography Open Database"}, "values": {"electronic_permittivity": 2.48, "refractive_index": 1.57, "principal_refractive_indices": [1.547, 1.576, 1.6], "birefringence": 0.053, "reflectance_below_the_gap": 0.05, "electronic_polarisability_Å3_per_formula_unit": 11.9, "electronic_permittivity_tensor": [[2.48, 0, 0], [0, 2.39, 0], [0, 0, 2.56]], "born_charges_e": [{"site": "Na1", "mean": 1.09, "tensor": [[1.11, 0, -0.02], [0, 1.01, 0], [0, 0, 1.15]]}, {"site": "Na2", "mean": 1.13, "tensor": [[1.2, 0.03, 0.03], [0, 1.06, 0.01], [-0.02, -0.04, 1.13]]}, {"site": "Fe", "mean": 2.3, "tensor": [[1.81, 0, -0.1], [0, 2.71, 0], [0.14, 0, 2.38]]}, {"site": "C", "mean": 2.05, "tensor": [[2.58, 0, 0.03], [0, 0.3, 0], [0.06, 0, 3.27]]}, {"site": "P", "mean": 3.38, "tensor": [[3.31, 0, 0.22], [0, 3.65, 0], [-0.26, 0, 3.18]]}, {"site": "O1", "mean": -1.67, "tensor": [[-1.89, 0, -0.71], [0, -1.2, 0], [-0.51, 0, -1.92]]}, {"site": "O2", "mean": -1.44, "tensor": [[-1.8, 0, 0.41], [0, -0.78, 0], [0.4, 0, -1.74]]}, {"site": "O3", "mean": -1.62, "tensor": [[-2.22, 0, 0.35], [0, -1.19, 0], [0.39, 0, -1.46]]}, {"site": "O4", "mean": -1.45, "tensor": [[-1.03, 0, -0.09], [0, -0.75, 0], [-0.09, 0, -2.57]]}, {"site": "O5", "mean": -1.44, "tensor": [[-1.89, 0, -0.35], [0, -0.76, 0], [-0.43, 0, -1.66]]}, {"site": "O6", "mean": -1.73, "tensor": [[-1.18, -0.19, 0.1], [-0.23, -2.55, 0.43], [0.17, 0.44, -1.45]]}]}, "ground_state": {"method": "r²SCAN+U", "program": "dft", "energy_above_hull_meV_per_atom": 0, "magnetic_order": "antiferromagnetic"}, "run_times": {"this_property": ["HSE06 single point (52 atoms, 8 k-points, spin-polarised): 18 min on 16 vCPUs (AMD EPYC).", "HSE06 DFPT permittivity and Born charges with their ground state (52 atoms, 8 k-points, further k-points of its own for the field's response, spin-polarised): 19 min on 32 vCPUs (AMD EPYC).", "Together these used 15 vCPU-hours."]}}